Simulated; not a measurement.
{"formula": "MgInAlO4", "space_group": "P4_122", "property": "electric field gradients and quadrupole couplings", "method": {"name": "r²SCAN", "program": "dft", "known_error": "In our tests on 74 crystals, 83 quadrupole couplings of various elements lay typically 10% from the measured ones, and within 25% four times in five, though small ones can be far off."}, "notes": ["The gradients are for atoms at rest. Vzz is the tensor's principal value of largest size. A coupling is the size of eQVzz/h, for the isotope's tabulated quadrupole moment Q (Stone, IAEA, INDC(NDS)-0833, 2021). A site's number counts its element's sites in the structure's order.", "Spin–orbit coupling is left out, which can move the gradients at and beside In. In our tests it moved some heavy elements' by next to nothing, and Bi's in Bi₂Se₃ by over half.", "The remaining notes are on the crystal's structure and ground state.", "The gap in r²SCAN is typically 20 to 30% too narrow, by our tests."], "caution": "Some of these results are doubtful; see the notes after them.", "values": {"sites": {"Mg": {"Vzz_1e21_V_per_m2": 0.94, "asymmetry": 0.26, "isotope": "25Mg", "quadrupole_coupling_size_MHz": 4.54, "highest_NQR_line_MHz": 1.34}, "In": {"Vzz_1e21_V_per_m2": 2.85, "asymmetry": 0.07, "isotope": "115In", "quadrupole_coupling_size_MHz": 53.2, "highest_NQR_line_MHz": 8.86}, "Al": {"Vzz_1e21_V_per_m2": 0.55, "asymmetry": 0.92, "Vzz_axis": "at 89° to its shortest bond (to O)", "isotope": "27Al", "quadrupole_coupling_size_MHz": 1.96, "highest_NQR_line_MHz": 0.526}, "O1": {"Vzz_1e21_V_per_m2": 5.45, "asymmetry": 0.65, "isotope": "17O", "quadrupole_coupling_size_MHz": 3.38, "highest_NQR_line_MHz": 0.946}, "O2": {"Vzz_1e21_V_per_m2": 5.11, "asymmetry": 0.73, "isotope": "17O", "quadrupole_coupling_size_MHz": 3.16, "highest_NQR_line_MHz": 0.875}}}, "structure": {"cell": {"a": 5.989, "c": 8.459}, "sites": [["Mg", "4a", 0, 0.2339, 0], ["In", "4b", 0.5, 0.2348, 0], ["Al", "4c", 0.249, 0.249, 0.375], ["O", "8d", 0.0095, 0.2423, 0.2461], ["O", "8d", 0.244, 0.4964, 0.0063]], "relaxed_in": "r²SCAN", "starting_structure": "a calculated one from the Open Quantum Materials Database"}, "ground_state": {"method": "r²SCAN", "program": "dft", "energy_above_hull_meV_per_atom": 77, "magnetic_order": "none"}, "notes_on_the_results": {"notes": ["By Löwdin's projections, Al's p orbital along the axis of Vzz holds 0.40 electrons, and the two across it 0.40 each on average. These counts move charge from anions to cations, so they compare only between sites with like neighbours, and to about 0.03 electron. In our tests an imbalance of under 0.2 electron followed the gradient poorly.", "Where the asymmetry is near 1, Vzz's sign and axis say little."]}, "run_times": {"this_property": ["r²SCAN single point with electric field gradients (28 atoms, 150 k-points): 47 s on 4 vCPUs (Intel Xeon).", "r²SCAN single point (28 atoms, 150 k-points): 73 s on 4 vCPUs (Intel Xeon).", "Together these used 8.0 vCPU-minutes."]}}